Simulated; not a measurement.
{"reaction": "BCl3(thf) → BCl3 + THF", "what": "Loss of thf from trichloro(tetrahydrofuran)boron as a neutral molecule, in the gas", "ligands": {"thf": "tetrahydrofuran"}, "about": "Each species is calculated as one uncharged molecule in vacuum, in its lowest form found, whatever its form in a real solid, liquid or vapour. Molecules are chosen to fill series, and some have never been made.", "series": ["Loss of thf from MCl3(thf) as a neutral molecule, in the gas", "Loss of L from BCl3L as a neutral molecule, in the gas", "Loss of thf from B(thf)Z3 as a neutral molecule, in the gas"], "method": {"program": "The DFT code, in Gaussian basis sets, with all electrons and scalar relativity (X2C).", "structures": "Shapes, conformers and spins were searched with the learned potential OrbMol-v2. The lowest few of each spin were then relaxed in PBE0-D3(BJ), which also gave the harmonic vibrations. That used x2c-TZVPPall on C and H, and the energies' basis on other atoms.", "energies": "Single points on those structures, each with a search for lower electronic states, in x2c-TZVPPall (quadruple zeta from K on) with added diffuse functions, and with no counterpoise correction. Open shells are unrestricted, and so is a singlet where that lowers it. Each species has the spin that is lowest in ωB97M-V, which is the main method. ωB97M(2) is a double hybrid.", "CCSD(T)": "On restricted Hartree–Fock orbitals, in x2c-TZVPPall, plus MP2's change on going to x2c-QZVPPall with added diffuse functions. Hf to Hg instead have cc-pwCVTZ-PP and cc-pwCVQZ-PP, with core potentials. The valence is correlated, with any shells just under it, and the rest is frozen. It isn't extrapolated to a complete basis.", "thermal_terms": "An ideal gas at 1 bar, of rigid rotors with PBE0-D3(BJ)'s unscaled harmonic vibrations. The entropy of modes under about 100 cm⁻¹ is damped by Grimme's formula. Only one conformer counts, so entropies and free energies of floppy molecules are rough. All the methods share these terms, and the spin–orbit shift.", "charges_and_bond_orders": "Intrinsic charges and spin populations come from the DFT code's own form of intrinsic atomic orbitals, and bond orders are Wiberg–Mayer indices in similar orbitals.", "spin_orbit_coupling": "Only degenerate radicals' first-order lowering is counted, from their PBE0 orbitals, or for a free atom from the DFT code's built-in PBE atom."}, "check_against_measurements": "On 25 measured binding enthalpies of neutral ligands (mostly CO on transition metals, and amines and ethers on group 13), ωB97M-V is off by a mean of 13 kJ/mol (12%), and misses the marks that were set beforehand. Its changes between like molecules are 52% off, and 23 of the 27 clear ones have the right sign. The other methods' mean errors are PBE0-D3(BJ) 14% (a miss), r²SCAN-D4 17% (a miss), ωB97M(2) 27% (a miss), CCSD(T) 9.9% on 18. CCSD(T)'s leaves out 2 cases with a free Cu atom or opposed spins, withheld by a rule made after this check showed that such values can be far off.", "check_of_the_search": "Of 139 random reactions that were searched again, with 2.5 times the effort and other random starts, 0 of 263 species and 2 of 32 saddles came out over 4 kJ/mol lower. The largest fall in a barrier was 41 kJ/mol (13%). The reaction enthalpies moved by a mean of 0.1 kJ/mol (0.04%). That leaves out 1 whose repeat hadn't ended.", "products_less_reactants": {"enthalpy_at_298_K_kJ_per_mol": {"ωB97M-V": 76.8, "PBE0-D3(BJ)": 69.1, "r²SCAN-D4": 68.2, "ωB97M(2)": 77.1, "CCSD(T)": 76.8}, "agreement": "The 5 values agree on its sign. They span 9 kJ/mol, or 12% of ωB97M-V's.", "its_parts_kJ_per_mol": {"ωB97M-V electronic energy": 84.8, "spin–orbit shift": 0.0, "PBE0-D3(BJ) zero-point energy": -9.2, "heating to 298 K": 1.2}, "PBE0-D3(BJ)_entropy_at_298_K_J_per_mol_K": 173, "ωB97M-V_Gibbs_energy_at_1_bar_kJ_per_mol": {"298 K": 25, "500 K": -10, "700 K": -44}, "D3(BJ)_dispersion's_part_of_PBE0's_value_kJ_per_mol": 19.2}, "the_broken_bond_in_PBE0-D3(BJ)": {"ligand": "thf", "distances_Å": {"B–O": 1.574}, "bond_order": 0.63, "relaxed_force_constant_N_per_m": 162, "ligand's_intrinsic_charge_e": 0.42, "ligand's_Bader_charge_e": 0.04, "electronic_energy_to_part_the_unrelaxed_fragments_kJ_per_mol": 190, "their_relaxation_afterwards_kJ_per_mol": {"the rest": -103, "the ligand": -10}}, "ceilings_on_the_rate": {"method": "A rough ceiling, as no path was searched: the equilibrium constant, times the rate at which the two products would rejoin if every collision of hard spheres 5 Å across did so, and at most kT/h. A barrier to rejoining, a change of spin or the need to line up makes the real rate lower, perhaps by powers of ten. It's the forward rate alone, in the high-pressure limit, so a small molecule at a reactor's pressure can be far slower, and a surface far faster. The rates aren't checked against measurements, and an error of 10 kJ/mol changes one 8-fold at 300 °C. The methods share their entropies, whose error can be tenfold too, and isn't in the spread.", "200 °C": {"log10_of_the_rate_per_s": {"ωB97M-V": 10.3, "PBE0-D3(BJ)": 11.2, "r²SCAN-D4": 11.3, "ωB97M(2)": 10.3, "CCSD(T)": 10.3}, "spread_across_methods_in_powers_of_ten": 1.0, "in_ωB97M-V": {"set_by": "the products' parting", "ΔH_kJ_per_mol": 74, "log10_of_the_prefactor_of_exp(−ΔH/RT)_per_s": 18.5}}, "300 °C": {"log10_of_the_rate_per_s": {"ωB97M-V": 11.7, "PBE0-D3(BJ)": 12.4, "r²SCAN-D4": 12.5, "ωB97M(2)": 11.7, "CCSD(T)": 11.7}, "spread_across_methods_in_powers_of_ten": 0.8, "in_ωB97M-V": {"set_by": "the products' parting", "ΔH_kJ_per_mol": 73, "log10_of_the_prefactor_of_exp(−ΔH/RT)_per_s": 18.4}}, "400 °C": {"log10_of_the_rate_per_s": {"ωB97M-V": 12.7, "PBE0-D3(BJ)": 13.1, "r²SCAN-D4": 13.1, "ωB97M(2)": 12.7, "CCSD(T)": 12.7}, "spread_across_methods_in_powers_of_ten": 0.5, "at the cap that kT/h sets": ["PBE0-D3(BJ)", "r²SCAN-D4"], "in_ωB97M-V": {"set_by": "the products' parting", "ΔH_kJ_per_mol": 71, "log10_of_the_prefactor_of_exp(−ΔH/RT)_per_s": 18.2}}}, "species": [{"species": "BCl3(thf)", "name": "trichloro(tetrahydrofuran)boron", "formula": "C4H8BCl3O", "spin": "singlet", "starts_relaxed": {"by the learned potential": 32, "by DFT, until clearly higher": 1}, "in_PBE0-D3(BJ)": {"bonds_to_the_centre": [{"ligand": "Cl", "count": 2, "distances_Å": {"B–Cl": 1.816}, "bond_order": 1.0, "relaxed_force_constant_N_per_m": 252, "ligand's_intrinsic_charge_e": -0.19}, {"ligand": "Cl", "count": 1, "distances_Å": {"B–Cl": 1.838}, "bond_order": 0.96, "relaxed_force_constant_N_per_m": 219, "ligand's_intrinsic_charge_e": -0.22}, {"ligand": "thf", "count": 1, "distances_Å": {"B–O": 1.574}, "bond_order": 0.63, "relaxed_force_constant_N_per_m": 162, "ligand's_intrinsic_charge_e": 0.42}], "angles_degrees": {"Cl–B–Cl": [113], "Cl–B–O": [106]}, "centre's_charge_e": {"intrinsic": 0.18, "Bader": 2.09}, "dipole_moment_D": 7.15, "highest_filled_level_eV": -7.88, "orbital_gap_eV": 7.33, "zero_point_energy_kJ_per_mol": 336.8, "entropy_at_298_K_J_per_mol_K": 414, "strongest_harmonic_infrared_bands_[cm⁻¹,km/mol]": [[596, 116], [780, 270], [824, 132], [882, 125], [1043, 91]], "atoms_Å": "B 0.000 0.000 0.000; Cl -1.798 -0.023 0.257; Cl 0.942 -0.046 1.577; Cl 0.570 -1.247 -1.193; C 2.040 3.000 -0.501; C 0.687 3.697 -0.498; C -0.244 2.599 -0.049; O 0.326 1.392 -0.658; C 1.716 1.642 -1.074; H 2.416 2.894 0.518; H 2.791 3.517 -1.097; H 0.645 4.551 0.178; H 0.423 4.040 -1.501; H -0.231 2.451 1.031; H -1.266 2.674 -0.406; H 1.710 1.618 -2.162; H 2.322 0.829 -0.685"}}, {"species": "BCl3", "name": "boron trichloride", "formula": "BCl3", "spin": "singlet", "starts_relaxed": {"by the learned potential": 16, "by DFT, until clearly higher": 3}, "in_PBE0-D3(BJ)": {"bonds_to_the_centre": [{"ligand": "Cl", "count": 3, "distances_Å": {"B–Cl": 1.737}, "bond_order": 1.21, "relaxed_force_constant_N_per_m": 364, "ligand's_intrinsic_charge_e": -0.05}], "angles_degrees": {"Cl–B–Cl": [120]}, "centre's_charge_e": {"intrinsic": 0.14, "Bader": 2.07}, "dipole_moment_D": 0.0, "highest_filled_level_eV": -9.11, "orbital_gap_eV": 7.33, "zero_point_energy_kJ_per_mol": 20.2, "entropy_at_298_K_J_per_mol_K": 290, "strongest_harmonic_infrared_bands_[cm⁻¹,km/mol]": [[252, 1], [456, 4], [973, 698]], "atoms_Å": "B 0.000 0.000 0.000; Cl 0.455 -1.062 -1.298; Cl -0.005 1.720 -0.246; Cl -0.449 -0.658 1.544"}}, {"species": "THF", "name": "tetrahydrofuran", "formula": "C4H8O", "smiles": "C1CCOC1", "spin": "singlet"}], "run_times": ["search over shapes, conformers and spins, with the learned potential OrbMol-v2, 3 runs (4 to 17 atoms): 15 to 97 s each on 4 vCPUs (AMD EPYC).", "PBE0-D3(BJ) relaxations and vibrations, in the DFT code (17 atoms): 162 s on 8 vCPUs (AMD EPYC).", "single points in four functionals, with PBE0's charges and bond orders, in the DFT code (17 atoms): 97 s on 8 vCPUs (AMD EPYC).", "PBE0-D3(BJ) relaxations and vibrations, in the DFT code, 2 runs (4 to 13 atoms): 22 to 41 s each on 4 vCPUs (AMD EPYC).", "single points in four functionals, with PBE0's charges and bond orders, in the DFT code, 2 runs (4 to 13 atoms): 14 to 46 s each on 4 vCPUs (AMD EPYC).", "CCSD(T) in a triple-zeta basis, and MP2 in a quadruple-zeta one, in the DFT code, 2 runs (13 to 17 atoms): 18 to 451 s each on 16 vCPUs (AMD EPYC).", "CCSD(T) in a triple-zeta basis, and MP2 in a quadruple-zeta one, in the DFT code (4 atoms): 7 s on 8 vCPUs (AMD EPYC).", "PBE0-D3(BJ) single points of the two unrelaxed fragments, in the DFT code (4 atoms): 6 s on 4 vCPUs (AMD EPYC)."]}